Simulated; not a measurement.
{"formula": "ZnScRhO4", "space_group": "Imma", "property": "band gap's change with temperature", "method": {"name": "the non-adiabatic theory of Allen, Heine and Cardona, with r²SCAN's electrons and harmonic phonons from displaced atoms in a supercell, and a learned potential's thermal expansion", "program": "VASP 6.6.1, with our DFT code for the Born charges, the electronic permittivity and the expansion's effect on the gap; UPET 0.3.1 for the learned potentials; phonopy 4.13.0 to test the phonons; and our own scripts for the force constants, the longest polar waves, Fröhlich's estimate and the expansion", "known_error": "In our tests on tetrahedral group IV, III–V and II–VI semiconductors, 12 slopes near 300 K were typically 12% off measurement, mostly too gentle, and 15 zero-point shifts 40% off (most against the values in Miglio et al., arXiv:2011.12765), mostly too large in size, but other crystals may err far more: in LiH the method missed nearly all of the gap's measured fall from 0 to 300 K."}, "notes": ["Each shift, and each change of the cell, is from the static crystal, whose atoms are at rest. A band edge's shift is positive upward in energy. The edges' wave vectors are the ground state's, and a real or warm crystal may order its valleys otherwise. Excitons, spin–orbit coupling and the phonons' anharmonicity are left out.", "The thermal expansion is by the quasi-harmonic approximation to first order, in the learned potential PET-OMAD, on a structure that the potential relaxed and DFT didn't. Its strains are put on the cell that is given, and DFT gives their effect on the gap.", "Such potentials' expansions are typically 10 to 20% off measurement, and sometimes far more, and they often err on which axis expands more.", "The phonons were calculated in one supercell, of 112 atoms and with one wave vector for its electrons, and interpolated to a mesh of 12×12×12, with a correction for longer polar waves.", "A broadening of the levels by 20 meV leaves the polar phonons' part of the slope unsure by about 20%, and usually too steep.", "Fröhlich's binding, αħω, is what the field of the polar phonons alone would give a carrier at its band edge, and is only for comparison. Its mass is the square of the mean of √m over directions and over the edge's bands, a polar phonon's energy from the edge.", "A band edge's k is in the reciprocal vectors of the cell that is given.", "The gap at 300 K is the ground state's gap plus the shift, so it has that gap's error.", "The remaining notes are on the crystal's structure and ground state.", "The gap of an oxide of Zn, Cd, In or tetravalent Sn in r²SCAN is often half the real one."], "structure": {"cell": {"a": 6.128, "b": 6.156, "c": 8.406}, "sites": [["Zn", "4e", 0, 0.25, 0.6168], ["Sc", "4a", 0, 0, 0], ["Rh", "4c", 0.25, 0.25, 0.25], ["O", "8h", 0, 0.0238, 0.2514], ["O", "8i", 0.2301, 0.25, 0.0042]], "relaxed_in": "r²SCAN", "starting_structure": "a calculated one from the Alexandria database"}, "values": {"slope_at_300_K_meV_per_K": -0.4, "zero_point_shift_meV": -290, "shift_at_300_K_meV": -344, "change_from_0_to_300_K_meV": -54, "band_gap_at_300_K_in_r²SCAN_eV": 0.81, "by_vibrations_at_a_fixed_lattice": {"slope_at_300_K_meV_per_K": -0.36, "zero_point_shift_meV": -276, "shift_at_300_K_meV": -324}, "by_thermal_expansion": {"slope_at_300_K_meV_per_K": -0.04, "zero_point_shift_meV": -14, "shift_at_300_K_meV": -20}, "valence_edge_at_a_fixed_lattice": {"at": "the zone-boundary point k = (0, 0, 1)", "slope_at_300_K_meV_per_K": 0.16, "zero_point_shift_meV": 159, "shift_at_300_K_meV": 177}, "conduction_edge_at_a_fixed_lattice": {"at": "the zone-boundary point k = (0, 0, 1)", "slope_at_300_K_meV_per_K": -0.2, "zero_point_shift_meV": -117, "shift_at_300_K_meV": -147}, "frohlich_coupling": {"hole": 2.3, "electron": 1.3}, "frohlich_binding_meV": {"hole": 143, "electron": 78}, "frohlich_mass_m_e": {"hole": 2.0, "electron": 0.6}, "mean_electronic_permittivity": 5.4, "mean_static_permittivity": 12.7, "mean_polar_phonon_meV": 62, "mean_phonon_meV": 46, "rms_displacement_along_one_axis_pm": {"O": {"0 K": 5.1, "300 K": 7.1}, "Sc": {"0 K": 4.2, "300 K": 7.0}, "Zn": {"0 K": 4.0, "300 K": 7.4}, "Rh": {"0 K": 3.0, "300 K": 5.5}}, "volume_change_in_a_learned_potential_percent": {"0 K": 0.8, "300 K": 1.08}, "axes_change_at_300_K_in_a_learned_potential_percent": {"a": 0.23, "b": 0.43, "c": 0.42}}, "ground_state": {"method": "r²SCAN", "program": "our DFT code", "energy_above_hull_meV_per_atom": 5, "band_gap_eV": 1.16, "magnetic_order": "none"}, "notes_on_the_results": {"notes": ["A second learned potential, PET-MAD, gives its own expansion, likewise of a structure that it relaxed, which moves the gap by −13 meV at 0 K and −19 meV at 300 K, with a slope of −0.038 meV/K.", "Halving that mesh moves the shifts at 0 and 300 K by 16 and 11 meV, and the slope by 0.02 meV/K.", "In VASP's runs for the vibrations, the gap between the wave vectors of the ground state's edges is 1.13 eV before any shift."]}, "run_times": {"this_property": ["Our DFT code, r²SCAN single point, 8 runs (14 atoms): from 6 s (5×5×5 k-mesh) to 31 s (6×6×6 k-mesh) on 4 vCPUs, summing to 3.0 min.", "Our DFT code, r²SCAN DFPT permittivity and Born charges with their ground state (14 atoms, 5×5×5 k-mesh, further k-points of its own for the field's response): 37 s on 16 vCPUs (AMD EPYC).", "The learned potential PET-OMAD, relaxation, and quasi-harmonic phonons in supercells (14-atom unit cell): 2.9 min on 4 vCPUs (AMD EPYC).", "Our DFT code, r²SCAN single point with band energies, 7 runs (14 atoms, 4×4×4 k-mesh, bands at 55 k-points): 24 to 26 s each on 4 vCPUs (Intel Xeon), summing to 2.9 min.", "The learned potential PET-MAD, relaxation, and quasi-harmonic phonons in supercells (14-atom unit cell): 3.9 min on 4 vCPUs (AMD EPYC)."]}}